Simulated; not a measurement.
{"formula": "Ni6InSb", "space_group": "Pmm2", "property": "electric field gradients and quadrupole couplings", "method": {"name": "r²SCAN", "program": "our DFT code", "known_error": "In our tests on 74 crystals, 83 quadrupole couplings of various elements lay typically 10% from the measured ones, and within 25% four times in five, though small ones can be far off."}, "notes": ["The gradients are for atoms at rest. Vzz is the tensor's principal value of largest size. A coupling is the size of eQVzz/h, for the isotope's tabulated quadrupole moment Q (Stone, IAEA, INDC(NDS)-0833, 2021). A site's number counts its element's sites in the structure's order.", "Spin–orbit coupling is left out, which can move the gradients at and beside In and Sb. In our tests it moved some heavy elements' by next to nothing, and Bi's in Bi₂Se₃ by over half.", "The gradient at Ni1, Ni2, Ni3 and Ni4 is less sure than the known error says. In our repeats of gradients over 0.3 × 10²¹ V/m² that passed our other checks, our DFT code's and VASP's sizes differed by over a quarter at 17 of 48 sites of Ni and 12 of 44 of Ir, against 4% of all others."], "caution": "Some of these results are doubtful; see the notes after them.", "values": {"sites": {"Ni1": {"Vzz_1e21_V_per_m2": 0.98, "asymmetry": 0.23, "isotope": "61Ni", "quadrupole_coupling_size_MHz": 3.83, "highest_NQR_line_MHz": 1.93}, "Ni2": {"Vzz_1e21_V_per_m2": 2.15, "asymmetry": 0.1, "isotope": "61Ni", "quadrupole_coupling_size_MHz": 8.43, "highest_NQR_line_MHz": 4.22}, "Ni3": {"Vzz_1e21_V_per_m2": 1.04, "asymmetry": 0.64, "isotope": "61Ni", "quadrupole_coupling_size_MHz": 4.06, "highest_NQR_line_MHz": 2.16}, "Ni4": {"Vzz_1e21_V_per_m2": 2.14, "asymmetry": 0.36, "isotope": "61Ni", "quadrupole_coupling_size_MHz": 8.37, "highest_NQR_line_MHz": 4.27}, "In": {"Vzz_1e21_V_per_m2": 0.98, "asymmetry": 0.84, "isotope": "115In", "quadrupole_coupling_size_MHz": 18.3, "highest_NQR_line_MHz": 2.87}, "Sb": {"Vzz_1e21_V_per_m2": 2.43, "asymmetry": 0.82, "Vzz_axis": "along b (towards a neighbouring Ni)", "isotope": "121Sb", "quadrupole_coupling_size_MHz": 31.9, "highest_NQR_line_MHz": 8.67}}}, "structure": {"cell": {"a": 4.225, "b": 5.29, "c": 4.486}, "sites": [["Ni", "1a", 0, 0, 0], ["Ni", "1d", 0.5, 0.5, 0.3951], ["Ni", "2g", 0, 0.247, 0.5224], ["Ni", "2h", 0.5, 0.2432, 0.8621], ["In", "1b", 0, 0.5, 0.0204], ["Sb", "1c", 0.5, 0, 0.3627]], "relaxed_in": "r²SCAN", "starting_structure": "a calculated one, made by putting other elements into a structure from the Materials Project or the Crystallography Open Database and relaxing it with the learned potential PET-OMat"}, "ground_state": {"method": "r²SCAN", "program": "our DFT code", "energy_above_hull_meV_per_atom": 40, "magnetic_order": "none"}, "notes_on_the_results": {"notes": ["By Löwdin's projections, Sb's p orbital along the axis of Vzz holds 1.19 electrons, and the two across it 1.23 each on average. These counts move charge from anions to cations, so they compare only between sites with like neighbours, and to about 0.03 electron. In our tests an imbalance of under 0.2 electron followed the gradient poorly.", "At Ni1, Ni2, Ni3, Ni4 and In, a coarser mesh of k-points may change the gradient by up to a quarter, or by 0.04 × 10²¹ V/m² where it is small.", "Where the asymmetry is near 1, Vzz's sign and axis say little.", "The remaining notes are on the crystal's structure and ground state.", "Another structure of this formula, one from Alexandria in space group P4/mmm, lies 5 meV per atom below the crystal."]}, "run_times": {"this_property": ["Our DFT code, r²SCAN single point with electric field gradients, 2 runs (8 atoms): 36 s (1,872 k-points) and 61 s (3,718 k-points) on 16 vCPUs (AMD EPYC).", "Our DFT code, r²SCAN single point (8 atoms, 882 k-points): 85 s on 4 vCPUs (AMD EPYC).", "Together these used 32 vCPU-minutes."]}}